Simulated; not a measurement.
{"formula": "Cr2GeC", "space_group": "P6_3/mmc", "property": "the thermal expansion, the Grüneisen parameter, and the volume and bulk modulus when warm", "method": {"name": "quasi-harmonic phonons, starting from the crystal as relaxed in r²SCAN", "program": "dft", "settings": {"functional": "PBEsol", "axes": false}, "run_in": "PBEsol", "in_general": "Phonons at a few wavevectors are calculated with the crystal pulled and pushed, after relaxing it in the chosen functional. Grüneisen's relation gives the expansion, at the volume of 0 K. Further anharmonicity and magnetic disorder are left out. For 50 simple crystals at 300 K, PBEsol and r²SCAN were typically 5–10% off measurement, and one time in ten a quarter off (Adachi, 2009; Corruccini and Gniewek, 1961; others). The DFT code gives the forces and stresses. Our own scripts take the compliance and the phonons by finite differences, and sum over the modes. Learned potentials, on structures that they relaxed, usually guide the choice of wavevectors and swelling."}, "structure": {"cell": {"a": 3.024, "c": 12.039}, "sites": [["Cr", "4f", "1/3", "2/3", 0.585], ["Ge", "2c", "1/3", "2/3", 0.25], ["C", "2a", 0, 0, 0]], "relaxed_in": "r²SCAN", "starting_structure": "a calculated one from the Materials Project"}, "values": {"mean_linear_thermal_expansion_at_300_K_by_PBEsol_in_10⁻⁶/K": null, "mean_linear_thermal_expansion_from_300_to_1000_K_by_PBEsol_in_10⁻⁶/K": null, "mean_Grüneisen_parameter_at_300_K_by_PBEsol": null, "thermal_pressure_coefficient_at_300_K_by_PBEsol_in_MPa/K": null, "Reuss_bulk_modulus_at_300_K_by_PBEsol_in_GPa": null, "heat_capacity_at_constant_pressure_at_300_K_by_PBEsol_in_J/(K·mol_of_atoms)": null, "volume_at_300_K_with_vibrations_by_PBEsol_in_Å³_per_atom": null, "mean_linear_thermal_expansion_at_300_K_in_the_full_quasi-harmonic_approximation_by_PBEsol_in_10⁻⁶/K": null, "share_of_the_positive_part_of_the_expansion_at_300_K_that_modes_with_a_negative_Grüneisen_parameter_cancel_by_PBEsol_in_%": null}, "notes_on_the_results": {"notes": ["Thermal expansion, quasi-harmonic to first order, in the DFT code with PBEsol, after relaxing the crystal again in that method, to 10.81 Å³ per atom (9% less than in r²SCAN). There it has lost its moments, so it is in another electronic state. The expansion isn't settled, since that state's volume is 9% smaller than the ground state's, so its expansion would be another crystal's.", "Structure in PBEsol: {\"group\": \"P6_3/mmc\", \"cell\": {\"a\": 2.899, \"c\": 11.886}, \"sites\": [[\"Cr\", \"4f\", \"1/3\", \"2/3\", 0.5856], [\"Ge\", \"2c\", \"1/3\", \"2/3\", 0.25], [\"C\", \"2a\", 0, 0, 0]]} Neighbours: Cr has 3 C at 1.96 Å, 3 Ge at 2.57 Å and 9 Cr (3 at 2.64 and 6 at 2.90 Å). Ge has 6 Cr at 2.57 Å and 6 Ge at 2.90 Å [anticuboctahedron]. C has 6 Cr at 1.96 Å [CCr₆ octahedron, angles 85 to 95°]."]}, "run_times": {"this_calculation": ["PBEsol single point, 3 runs (8 atoms): from 8 s (128 k-points, spin-polarised) to 28 s (1,445 k-points, spin-polarised) on 4 vCPUs (Intel Xeon), summing to 46 s.", "PBEsol relaxation, 3 runs (8 atoms): from 14 s (1,445 k-points, 4 steps) to 33 s (432 k-points, spin-polarised, 8 steps) on 4 vCPUs (Intel Xeon), summing to 77 s.", "Together these used 8.2 vCPU-minutes."]}}